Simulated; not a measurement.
{"formula": "SbAsTeSe2", "space_group": "R3m", "property": "point defect", "of": {"defect": "Sn on Sb's site"}, "method": {"name": "HSE06 supercell at one k-point, with the atoms held where r²SCAN+rVV10 left them after a search in PBEsol, and corrected for its size", "program": "VASP 6.6.1, with our DFT code for the band gap and the permittivities, our DFT code for the step to the valence-band top, and pydefect 0.10.1 for the correction", "known_error": "Twenty donors' levels were 0.13 eV from measured ones on average, but the eight deeper than 0.1 eV were 0.3 off and the worst 1.2. Any check of this hybrid's levels against measurement, here or in the notes, used r²SCAN's step from the supercell's highest filled level to the valence-band top. None was repeated with the hybrid's own step, which is used here. That step is calculated in our DFT code, and is taken to be the same in VASP."}, "notes": ["Only the nearest neighbours are listed, so longer bonds may be left out.", "The remaining notes are on the crystal's structure and ground state.", "The ground state's two gaps alone don't show whether spin–orbit coupling has inverted the bands.", "Without spin–orbit coupling, a narrow gap in r²SCAN+rVV10 of a compound of Sb, Te, Hg or Tl can be too wide as well as too narrow.", "With spin–orbit coupling a gap in r²SCAN+rVV10 is usually too narrow, unless the bands are inverted, so it needn't be nearer the real one than the gap without."], "values": {"host_band_gap_eV": 0.48, "stable_charges": [1, -1], "transition_levels": [{"charges": "+1/-1", "above_valence_band_eV": 0.16, "below_conduction_band_eV": 0.33}]}, "structure": {"cell": {"a": 3.994, "c": 29.117}, "sites": [["Sb", "3a", 0, 0, 0], ["As", "3a", 0, 0, 0.2115], ["Te", "3a", 0, 0, 0.8235], ["Se", "3a", 0, 0, 0.3875], ["Se", "3a", 0, 0, 0.6035]], "relaxed_in": "r²SCAN+rVV10", "starting_structure": "a calculated one, made by putting other elements into a structure from the Materials Project or the Crystallography Open Database and relaxing it with the learned potential PET-OMat"}, "ground_state": {"method": "r²SCAN+rVV10", "program": "our DFT code", "energy_above_hull_meV_per_atom": 6, "magnetic_order": "none"}, "notes_on_the_results": {"notes": ["Charges from +1 to −1 were calculated, in a supercell of 50 atoms whose images lie 10.6 Å apart. There, at one mean-value k-point, away from Γ, VASP relaxed nine defect structures with PBEsol, and then, with r²SCAN+rVV10, the best at each charge that the defect held. A relaxation stops, often at its first step in the second functional, once it is predicted to gain under 4 meV more in the first or 8 meV in the second, and that gain is counted. One that runs out of steps may have up to 50 meV left. The size correction (after Kumagai and Oba) uses a static permittivity of 20 to over 200 by axis, from our DFT code's perturbation theory with r²SCAN. That functional gives this crystal a direct gap of only 0.30 eV, so the permittivity is a rough one, from a coarse k-mesh that avoids the points of high symmetry.", "VASP then ran HSE06 on three of the defect's structures and on the perfect cell, with the atoms held. Those are the states that were stable in r²SCAN or might become so, and the hybrid hasn't tested any other charge. The valence-band top is the perfect cell's highest level, moved by HSE06's own step from its k-point to the true top, and the gap of 0.5 eV is HSE06's by our DFT code. These values leave out spin–orbit coupling, which narrows the ground state's gap by 0.13 eV. The step from the perfect cell's highest filled level to the valence-band top is 0.22 eV, by two HSE06 runs in our DFT code on r²SCAN+rVV10's structures: the perfect supercell at its one k-point, and the crystal's own cell on a k-mesh. Having only one k-point shifts that level, usually downwards through the exact exchange, and counting the step from it cancels that error.", "As the Fermi level rises through the gap, the defect's charge goes from +1 to −1. (+1/−1) lies 0.16 eV above the valence-band top and 0.33 eV below the conduction-band bottom. It takes more than one electron at once (negative U), and there the charge 0 lies 0.11 eV higher.", "Counting from the valence-band top, the study from r²SCAN+rVV10's energies, in the same gap, has (+1/−1) at 0.16 eV.", "At a charge of −1, it has 6 Se at 2.87 to 3.00 Å, where Sb had 6 Se at 2.79 to 2.95 Å. At a charge of +1, it has 6 Se at 2.72 to 2.83 Å, where Sb had 6 Se at 2.79 to 2.95 Å."]}, "run_times": {"this_property": ["Our DFT code, r²SCAN single point, 2 runs (5 atoms): 6 s (100 k-points) and 8 s (392 k-points) on 4 vCPUs (AMD EPYC).", "Our DFT code, r²SCAN single point with band energies, 3 runs (5 atoms, 200 k-points): from 6 s (bands at 3 k-points) to 18 s (bands at 104 k-points) on 4 vCPUs (AMD EPYC), summing to 32 s.", "Our DFT code, HSE06 single point with band energies (5 atoms, 121 k-points, bands at 6 k-points): 71 s on 16 vCPUs (Intel Xeon).", "Our DFT code, r²SCAN single point with band energies (5 atoms, 169 k-points, bands at 4 k-points): 5 s on 4 vCPUs (AMD EPYC 9R45).", "Our DFT code, r²SCAN DFPT permittivity and Born charges with their ground state (5 atoms, 100 k-points): 3.9 min on 4 vCPUs (AMD EPYC 9R45).", "Our DFT code, r²SCAN DFPT Γ-point phonons with their ground state (5 atoms, 100 k-points): 17 min on 4 vCPUs (Intel Xeon Platinum 8375C).", "pydefect, finite-size charge corrections, 10 runs: 2 to 4 s each on 4 vCPUs (AMD EPYC), summing to 28 s.", "Our DFT code, HSE06 single point of the perfect supercell for the step to the valence-band top (50 atoms, 1 k-point): 15 s on 16 vCPUs (Intel Xeon).", "Our DFT code, HSE06 single point with band edges for the step to the valence-band top (5 atoms, 147 k-points): 10 s on 16 vCPUs (Intel Xeon).", "Its runs, timed or not, include those on the perfect crystal, and the semilocal search for the defect's structures."]}}